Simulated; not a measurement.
{"formula": "Ra2Cu2Cm2Ti2O11", "space_group": "P4/mmm", "property": "orbital make-up of the electronic states", "method": {"name": "r²SCAN+U (U = 3 eV on Cu and 1.4 eV on Ti), with Löwdin's projections of the states", "program": "our DFT code", "known_error": "In our tests on eleven compounds of Cr to Ni, VASP's U, which acts on other orbitals than our DFT code's, gave the d states 1 to 9 points more of the valence edge, in one made the lowest empty state another band's, and moved the d states' centre up by up to 0.4 eV and the anion's p down by up to 0.6 in the five where those were compared, while another choice of orbitals often changes a share by 10 to 60% of itself."}, "notes": ["Our DFT code projects the states on free atoms' orbitals, made orthogonal by Löwdin's method, and our own script averages over energy, so counts and shares are approximate.", "A shell's centre is the mean energy of the middle 80% of its filled states, over all its element's atoms, and its marks are the means around their 10% and 90% points. Its count includes its share of the bonds, so a formally empty shell has one too.", "What a shell has below the lowest energy that is counted, as in the 2s bands of N, O and F, is left out, so its count can be short.", "Energies are from the valence-band top, and states are counted down to −12 eV. A shell may have gaps between its marks, so its centre is a mean and needn't be a level. Weight in a distant band can pull a mark far out, and the centre too.", "The U lowers the filled states of the shell that it acts on and raises the empty ones, so these figures depend on its size.", "In reality the 5f states of Cm are much changed by spin–orbit coupling and by correlation, which are left out, so their figures are only a rough guide.", "The shares of the highest filled and the lowest empty state are means over any states that are degenerate with them. Those within 0.3 eV can differ, since a flatter band nearby can outweigh that state.", "The rest of the states lies in shells that aren't named, such as most elements' outer s, or in no orbital, as between the atoms. Most metals' empty p shells aren't projected on, so their neighbours' counts and shares take in part of that weight.", "The empty d shell of Ra is projected on for the shares, and not for the counts.", "The d shells of Ra and Cm are wide enough to take in part of the neighbours' states, so their weight in the filled states can be too high.", "The remaining notes are on the crystal's structure and ground state.", "Nearly all the compounds of Cm and Ra from which the hull is built are copies of like elements' compounds, so a missing competing phase is likelier than usual.", "The ground state's band edges weren't searched for again with spin–orbit coupling, so its gap with that may be too wide. The ground state's two gaps alone don't show whether spin–orbit coupling has inverted the bands.", "In our tests on ten oxides and oxychlorides of divalent Cu, the gap in r²SCAN with a U missed measured ones by 0.4 eV on average, and was from 1.0 too narrow to 0.4 too wide.", "With spin–orbit coupling a gap in r²SCAN+U is usually too narrow, unless the bands are inverted, so it needn't be nearer the real one than the gap without.", "r²SCAN+U can choose the wrong magnetic order, or give one to a crystal that really has none."], "caution": "The crystal's structure or ground state is in some doubt; see the notes after the results.", "values": {"filled_shells": {"Cu 3d": {"electrons_per_atom": 9.2, "centre_eV": -4.38, "lower_mark_eV": -6.0, "upper_mark_eV": -2.2}, "Cm 6d": {"electrons_per_atom": 1.1, "centre_eV": -3.82, "lower_mark_eV": -5.8, "upper_mark_eV": -2.0}, "Cm 5f": {"electrons_per_atom": 7.1, "centre_eV": -1.79, "lower_mark_eV": -2.9, "upper_mark_eV": -0.8}, "Ti 3d": {"electrons_per_atom": 1.9, "centre_eV": -4.2, "lower_mark_eV": -5.4, "upper_mark_eV": -2.4}, "O 2p": {"electrons_per_atom": 5.0, "centre_eV": -3.14, "lower_mark_eV": -5.4, "upper_mark_eV": -1.4}}, "shares_within_0.3_eV_of_the_valence_band_top_percent": {"Cm 5f": 56, "O 2p": 38, "Cu 3d": 2, "Ra 6d": 1, "the rest": 2}, "shares_within_0.3_eV_of_the_conduction_band_bottom_percent": {"Cu 3d": 65, "O 2p": 19, "Cm 5f": 2, "Cm 6d": 1, "the rest": 13}, "shares_of_the_highest_filled_state_percent": {"Cm 5f": 52, "O 2p": 46, "Ra 6d": 1, "the rest": 1}, "shares_of_the_lowest_empty_state_percent": {"Cu 3d": 68, "O 2p": 14, "Cm 5f": 2, "Cm 6d": 1, "the rest": 15}}, "structure": {"cell": {"a": 3.929, "c": 16.094}, "sites": [["Ra", "2g", 0, 0, 0.2653], ["Cu", "2h", 0.5, 0.5, 0.3959], ["Cm", "1a", 0, 0, 0], ["Cm", "1b", 0, 0, 0.5], ["Ti", "2h", 0.5, 0.5, 0.123], ["O", "1c", 0.5, 0.5, 0], ["O", "2h", 0.5, 0.5, 0.2382], ["O", "4i", 0, 0.5, 0.1102], ["O", "4i", 0, 0.5, 0.4068]], "relaxed_in": "r²SCAN+U (U = 3 eV on Cu and 1.4 eV on Ti)", "starting_structure": "a guess, made by putting other elements into another crystal's structure, with its cell estimated from like compounds, by learned potentials and a fit to DFT's volumes"}, "ground_state": {"method": "r²SCAN+U", "program": "our DFT code", "energy_above_hull_meV_per_atom": 7, "magnetic_order": "antiferromagnetic"}, "notes_on_the_results": {"notes": ["The remaining notes are on the crystal's structure and ground state.", "One compound that might be among its lowest competing phases, Ra₁₀Cu₁₅Cm₅O₃₃ (structure by analogy, space group P-1, with 63 atoms in its primitive cell), went uncalculated, so the energy above the hull may be too low.", "The electrons with a U may settle in several states, and this is the lowest that a search found in this cell."]}, "run_times": {"this_property": ["Our DFT code, r²SCAN+U single point with density of states, 2 runs (38 atoms, 108 k-points, 400-point k-mesh for the density of states, spin-polarised): 2.5 to 8.5 min each on 16 vCPUs.", "Of these, the runs added for the analysis of the shells (methods run: r²SCAN+U) used 40 vCPU-minutes.", "Of these, the runs added for the analysis of the band edges (methods run: r²SCAN+U) used 2.3 vCPU-hours.", "A calculation may also rest on runs that weren't added for it."]}}